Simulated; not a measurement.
{"subject": "Diffusion of Ag along the Σ27 (115)[1-10] symmetric tilt boundary of Cu (fcc)", "series": ["Solutes and the host's own atoms diffusing along the Σ27 (115)[1-10] symmetric tilt boundary of Cu (fcc), in which the moving element changes", "Diffusion of Ag along grain boundaries of Cu (fcc), in which the boundary changes", "Diffusion of Ag along the Σ27 (115)[1-10] symmetric tilt boundary of metals, in which the host changes"], "method": "Plane-wave PAW r²SCAN, at a cutoff of 450 eV, with no spin–orbit coupling, zero-point energy, tunnelling or entropy. The periodic cell has 216 sites and one defect, 7.6 Å from its images. Its size is fixed, as are the atoms at its second boundary, 12.5 Å away. The perfect crystal's cell has 108 sites, and meshes that are about as dense. A learned potential proposed the defect's forms and the hops between them, some of several atoms at once, within about 4.5 Å of the boundary. An optimiser of ours then relaxed on r²SCAN's forces the forms that might be lowest, and the forms and saddles of the lowest routes, aiming at 0.03 eV/Å, on 3 k-points and with a Gaussian smearing of 0.25 eV. Those runs had no spin. It passed by those of the host's hops that the potential, corrected by the case's DFT results, put about 0.3 eV or more under their route's top. Hops in which atoms pass from site to site in a ring round the cell were left out. Each relaxed hop was traced from end to end, in steps that move no atom by more than about 1 Å, so a short one may have no points but its ends and its top. No frequencies were calculated. Each energy is a single point on 24 k-points, with a search for lower electronic states, extrapolated from a smearing of 0.15 eV. There the program solves a few k-points and interpolates to the rest, and the search's trials take a coarser mesh. The other methods are such single points on r²SCAN's deciding structures, on 24 k-points, scaled to their own volume of Cu: PBEsol (360 eV, lengths × 0.9964) and RPBE (360 eV, lengths × 1.0269). Lengths, charges and moments are r²SCAN's. A route is a chain of hops that carries Ag on without end, at least partly along the named direction, and its migration barrier is its highest point over that defect's lowest form. A guest and its vacancy or extra atom travel together, within about half the cell's width, so routes on which they part are left out. Each activation energy counts from the lowest state in its own cell, so where the boundary binds the mover it can have a higher one than the crystal and still carry more. An activation energy adds the cost of forming that defect from the lowest state of Ag in the same cell, with the host's atoms taken from or given to the perfect crystal.", "known_errors": "In random cases without a gap, a second search, twice as hard and on another potential, changed the easiest direction's value by 0.03 eV on average (2% of the mean value), and by over 0.1 eV in 4 of 32, and the other direction's by 0.02 eV on average (1% of the mean value), and by over 0.1 eV in 3 of 32. In tests, mostly of metals' grain boundaries, a new search in a cell of about twice the area changed the easiest direction's value by 0.15 eV on average (8% of the mean value), and by over 0.1 eV in 7 of 12, and the other direction's by 0.13 eV on average (6% of the mean value), and by over 0.1 eV in 3 of 11. One ordered boundary or interface at 0 K isn't a real one, which is more disordered and has many routes.", "lab_check": "This sort missed its lab check, of activation energies in metals. Differences between guests in one metal were off by 0.41 eV, or 148% of their measured size. Differences between metals' self-diffusion were off by 0.50 eV, or 54% of their measured size. Most guests' measurements are of the triple product, which includes segregation, and were compared with the route's top over the guest in the perfect crystal. The median of three of our higher-energy boundaries stood for a polycrystal. Each was taken in its easiest direction, though a real polycrystal needs the harder ones too.", "clean_boundary": {"method": "r²SCAN", "crystal": "fcc", "sigma": 27, "disorientation_deg": 31.59, "energy_J_m2": 0.767, "excess_volume_A": 0.1, "work_of_separation_J_m2": 3.08, "roomiest_hole_radius_A": 1.9, "roomiest_hole_radius_in_the_bulk_A": 1.79, "repeat_in_coincidence_cells": 2, "found_by": "A search of 4,129 trials on interatomic potentials, ranked by the learned PET-MAD, varied the grains' slide, the boundary's number of atoms and its repeat, at the crystal's composition. r²SCAN relaxed the lowest candidates, and this is the lowest of those that ended soundly, or the simplest that ties with it. Another form lies within 3% of its energy."}, "doubts": ["Some of these results are doubtful; see the notes after them."], "in_the_perfect_crystal": [{"defect": "Ag on a site", "searched": {"PET-MAD": {"starts": 5, "forms": 1}, "r²SCAN": {"forms": 1}}, "forms": [{"form": "A", "Ag": {"neighbours_A": {"Cu": [2.59, 2.59, 2.59, 2.59, 2.59, 2.59, 2.59, 2.59, 2.59, 2.59, 2.59, 2.59]}, "next_atom_beyond_those_A": 3.57, "Voronoi_volume_A3": 12.3, "from_the_nearest_Cu_site_A": 0.0, "Bader_charge_e": -0.17}, "over_the_lowest_form_eV": {"r²SCAN": 0.0}}], "lowest_form_over_the_lowest_state_of_Ag_here_eV": {"r²SCAN": 0.0, "PBEsol": 0.0, "RPBE": 0.0}}, {"defect": "Ag in place of Cu, with one Cu vacancy", "searched": {"PET-MAD": {"starts": 20, "forms": 6, "paths": 13}, "r²SCAN": {"forms": 2, "paths": 2, "further_tops_looked_at": 1}}, "forms": [{"form": "A", "Ag": {"neighbours_A": {"Cu": [2.55, 2.55, 2.55, 2.55, 2.59, 2.59, 2.63, 2.64, 2.64, 2.64, 2.69]}, "next_atom_beyond_those_A": 3.43, "Voronoi_volume_A3": 13.5, "from_the_nearest_Cu_site_A": 0.14, "Bader_charge_e": -0.15}, "emptiest_Cu_site_before_it_was_emptied": {"neighbours_A": {"Cu": [2.53, 2.53, 2.53, 2.53, 2.53, 2.53, 2.53, 2.53, 2.53, 2.53, 2.53, 2.53]}, "next_atom_beyond_those_A": 3.58, "Voronoi_volume_A3": 11.4}, "nearest_atom_to_that_site_now_A": 2.38, "Ag_to_that_A": 2.38, "over_the_lowest_form_eV": {"r²SCAN": 0.0}}, {"form": "B", "Ag": {"neighbours_A": {"Cu": [2.58, 2.59, 2.59, 2.59, 2.59, 2.59, 2.6, 2.6, 2.6, 2.6, 2.6, 2.6]}, "next_atom_beyond_those_A": 3.56, "Voronoi_volume_A3": 12.3, "from_the_nearest_Cu_site_A": 0.02, "Bader_charge_e": -0.17}, "emptiest_Cu_site_before_it_was_emptied": {"neighbours_A": {"Cu": [2.53, 2.53, 2.53, 2.53, 2.53, 2.53, 2.53, 2.53, 2.53, 2.53, 2.53, 2.53]}, "next_atom_beyond_those_A": 3.58, "Voronoi_volume_A3": 11.4}, "nearest_atom_to_that_site_now_A": 2.45, "Ag_to_that_A": 4.36, "over_the_lowest_form_eV": {"r²SCAN": 0.15}}], "lowest_form_over_the_lowest_state_of_Ag_here_eV": {"r²SCAN": 1.0, "PBEsol": 1.11, "RPBE": 0.87}, "main_hops": [{"hop": 1, "between_forms": ["A", "A"], "atoms_that_move_A": [["Ag", 2.24]], "Ag_at_the_top": {"neighbours_A": {"Cu": [2.44, 2.44, 2.44, 2.44, 2.77, 2.77, 2.77, 2.77]}, "next_atom_beyond_those_A": 3.3, "Voronoi_volume_A3": 15.3, "Bader_charge_e": -0.05}, "top_over_its_two_ends_eV": {"r²SCAN": [0.63, 0.63]}, "top_over_the_lowest_form_eV": {"r²SCAN": 0.63}}, {"hop": 2, "between_forms": ["A", "B"], "atoms_that_move_A": [["Cu", 2.43]], "Cu_at_the_top": {"neighbours_A": {"Cu": [2.34, 2.34, 2.34, 2.34]}, "next_atom_beyond_those_A": 2.72, "Voronoi_volume_A3": 14.4, "Bader_charge_e": 0.08}, "top_over_its_two_ends_eV": {"r²SCAN": [0.8, 0.65]}, "top_over_the_lowest_form_eV": {"r²SCAN": 0.8}}], "lowest_route_in_any_direction": {"hops_in_a_repeat": 7, "repeat_A": 2.53, "highest_hop": 2, "migration_barrier_eV": {"r²SCAN": 0.8, "PBEsol": 0.81, "RPBE": 0.69}}}, {"defect": "Ag as an interstitial, or on a site beside an interstitial Cu atom", "not_calculated": "The learned potential put this defect's forms, and any routes that it found, over 1 eV above another's."}], "at_the_boundary": [{"defect": "Ag on a site", "searched": {"PET-MAD": {"starts": 29, "forms": 13}, "r²SCAN": {"forms": 1}}, "forms": [{"form": "A", "Ag": {"height_A": 2.96, "neighbours_A": {"Cu": [2.58, 2.58, 2.67, 2.67, 2.67, 2.72, 2.72, 2.72, 2.73, 2.73, 2.73, 2.75, 2.83]}, "next_atom_beyond_those_A": 3.64, "Voronoi_volume_A3": 13.5, "from_the_nearest_Cu_site_A": 0.05, "Bader_charge_e": -0.12}, "over_the_lowest_form_eV": {"r²SCAN": 0.0}}], "lowest_form_over_the_lowest_state_of_Ag_here_eV": {"r²SCAN": 0.0, "PBEsol": 0.0, "RPBE": 0.0}}, {"defect": "Ag in place of Cu, with one Cu vacancy", "searched": {"PET-MAD": {"starts": 292, "forms": 265, "paths": 502}, "r²SCAN": {"forms": 30, "paths": 19, "further_tops_looked_at": 12}}, "forms": [{"form": "A", "Ag": {"height_A": 2.94, "neighbours_A": {"Cu": [2.58, 2.59, 2.67, 2.68, 2.69, 2.71, 2.73, 2.74, 2.75, 2.75, 2.75, 2.76, 2.8]}, "next_atom_beyond_those_A": 3.61, "Voronoi_volume_A3": 13.6, "from_the_nearest_Cu_site_A": 0.08, "Bader_charge_e": -0.11}, "emptiest_Cu_site_before_it_was_emptied": {"height_A": 0.72, "neighbours_A": {"Cu": [2.41, 2.41, 2.43, 2.43, 2.53, 2.53, 2.53, 2.53, 2.56, 2.56, 2.57, 2.86]}, "next_atom_beyond_those_A": 3.36, "Voronoi_volume_A3": 11.3}, "nearest_atom_to_that_site_now_A": 2.28, "Ag_to_that_A": 4.57, "over_the_lowest_form_eV": {"r²SCAN": 0.0}}, {"form": "B", "Ag": {"height_A": 2.96, "neighbours_A": {"Cu": [2.57, 2.59, 2.66, 2.7, 2.7, 2.71, 2.71, 2.72, 2.72, 2.73, 2.74, 2.78, 2.81]}, "next_atom_beyond_those_A": 3.65, "Voronoi_volume_A3": 13.6, "from_the_nearest_Cu_site_A": 0.05, "Bader_charge_e": -0.12}, "emptiest_Cu_site_before_it_was_emptied": {"height_A": 3.09, "neighbours_A": {"Cu": [2.41, 2.48, 2.48, 2.48, 2.49, 2.49, 2.49, 2.52, 2.52, 2.53, 2.53]}, "next_atom_beyond_those_A": 3.35, "Voronoi_volume_A3": 11.5}, "nearest_atom_to_that_site_now_A": 2.28, "Ag_to_that_A": 4.45, "over_the_lowest_form_eV": {"r²SCAN": 0.03}}, {"form": "C", "Ag": {"height_A": 2.96, "neighbours_A": {"Cu": [2.58, 2.58, 2.67, 2.67, 2.68, 2.71, 2.71, 2.72, 2.72, 2.73, 2.73, 2.77, 2.82]}, "next_atom_beyond_those_A": 3.65, "Voronoi_volume_A3": 13.5, "from_the_nearest_Cu_site_A": 0.05, "Bader_charge_e": -0.12}, "emptiest_Cu_site_before_it_was_emptied": {"height_A": 3.09, "neighbours_A": {"Cu": [2.41, 2.48, 2.48, 2.48, 2.49, 2.49, 2.49, 2.52, 2.52, 2.53, 2.53]}, "next_atom_beyond_those_A": 3.35, "Voronoi_volume_A3": 11.5}, "nearest_atom_to_that_site_now_A": 2.29, "Ag_to_that_A": 5.71, "over_the_lowest_form_eV": {"r²SCAN": 0.05}}, {"form": "D", "Ag": {"height_A": 2.96, "neighbours_A": {"Cu": [2.64, 2.67, 2.68, 2.69, 2.69, 2.72, 2.75, 2.76, 2.78, 2.79, 2.79, 2.83]}, "next_atom_beyond_those_A": 3.5, "Voronoi_volume_A3": 15.6, "from_the_nearest_Cu_site_A": 0.17, "Bader_charge_e": -0.06}, "emptiest_Cu_site_before_it_was_emptied": {"height_A": 3.0, "neighbours_A": {"Cu": [2.53, 2.53, 2.59, 2.59, 2.62, 2.64, 2.64, 2.65, 2.65, 2.65, 2.65, 2.73, 2.86]}, "next_atom_beyond_those_A": 3.64, "Voronoi_volume_A3": 12.6}, "nearest_atom_to_that_site_now_A": 2.36, "Ag_to_that_A": 2.36, "over_the_lowest_form_eV": {"r²SCAN": 0.22}}, {"form": "E", "Ag": {"height_A": 2.93, "neighbours_A": {"Cu": [2.58, 2.58, 2.66, 2.68, 2.68, 2.74, 2.74, 2.74, 2.74, 2.75, 2.75, 2.76, 2.79]}, "next_atom_beyond_those_A": 3.61, "Voronoi_volume_A3": 13.6, "from_the_nearest_Cu_site_A": 0.08, "Bader_charge_e": -0.11}, "emptiest_Cu_site_before_it_was_emptied": {"height_A": 1.01, "neighbours_A": {"Cu": [2.5, 2.5, 2.51, 2.52, 2.52, 2.53, 2.53, 2.57, 2.64, 2.64, 2.7, 2.7]}, "next_atom_beyond_those_A": 3.38, "Voronoi_volume_A3": 12.0}, "nearest_atom_to_that_site_now_A": 2.39, "Ag_to_that_A": 4.41, "over_the_lowest_form_eV": {"r²SCAN": 0.24}}, {"form": "F", "Ag": {"height_A": 1.99, "neighbours_A": {"Cu": [2.51, 2.52, 2.53, 2.55, 2.59, 2.59, 2.63, 2.65, 2.69, 2.72, 2.79]}, "next_atom_beyond_those_A": 3.39, "Voronoi_volume_A3": 13.6, "from_the_nearest_Cu_site_A": 0.08, "Bader_charge_e": -0.16}, "emptiest_Cu_site_before_it_was_emptied": {"height_A": 0.96, "neighbours_A": {"Cu": [2.41, 2.41, 2.47, 2.47, 2.49, 2.49, 2.53, 2.53, 2.59, 2.59, 2.7, 2.7]}, "next_atom_beyond_those_A": 3.22, "Voronoi_volume_A3": 11.4}, "nearest_atom_to_that_site_now_A": 2.33, "Ag_to_that_A": 2.52, "over_the_lowest_form_eV": {"r²SCAN": 0.41}}, {"form": "G", "Ag": {"height_A": 1.05, "neighbours_A": {"Cu": [2.48, 2.5, 2.52, 2.55, 2.55, 2.6, 2.61, 2.61, 2.63, 2.89, 2.91, 2.95]}, "next_atom_beyond_those_A": 3.4, "Voronoi_volume_A3": 13.5, "from_the_nearest_Cu_site_A": 0.27, "Bader_charge_e": -0.16}, "emptiest_Cu_site_before_it_was_emptied": {"height_A": 2.03, "neighbours_A": {"Cu": [2.45, 2.45, 2.49, 2.52, 2.52, 2.53, 2.53, 2.59, 2.59, 2.59, 2.59, 2.86]}, "next_atom_beyond_those_A": 3.38, "Voronoi_volume_A3": 11.7}, "nearest_atom_to_that_site_now_A": 2.34, "Ag_to_that_A": 2.35, "over_the_lowest_form_eV": {"r²SCAN": 0.62}}, {"form": "H", "Ag": {"height_A": 1.04, "neighbours_A": {"Cu": [2.49, 2.49, 2.56, 2.56, 2.57, 2.57, 2.57, 2.57, 2.66, 2.66, 2.87, 2.88, 2.96]}, "next_atom_beyond_those_A": 3.71, "Voronoi_volume_A3": 12.5, "from_the_nearest_Cu_site_A": 0.22, "Bader_charge_e": -0.19}, "emptiest_Cu_site_before_it_was_emptied": {"height_A": 4.17, "neighbours_A": {"Cu": [2.45, 2.45, 2.48, 2.48, 2.52, 2.52, 2.53, 2.53, 2.53, 2.53, 2.68, 2.73]}, "next_atom_beyond_those_A": 3.32, "Voronoi_volume_A3": 11.4}, "nearest_atom_to_that_site_now_A": 2.31, "Ag_to_that_A": 3.42, "over_the_lowest_form_eV": {"r²SCAN": 0.67}}], "main_hops": [{"hop": 1, "between_forms": ["D", "D"], "atoms_that_move_A": [["Ag", 2.19]], "Ag_at_the_top": {"height_A": 2.88, "neighbours_A": {"Cu": [2.51, 2.54, 2.58, 2.59, 2.86, 2.87, 2.97, 2.98, 3.01, 3.01]}, "next_atom_beyond_those_A": 3.37, "Voronoi_volume_A3": 17.3, "Bader_charge_e": 0.02}, "top_over_its_two_ends_eV": {"r²SCAN": [0.32, 0.32]}, "top_over_the_lowest_form_eV": {"r²SCAN": 0.54}}, {"hop": 2, "between_forms": ["E", "D"], "atoms_that_move_A": [["Cu", 2.66]], "Cu_at_the_top": {"height_A": 2.02, "neighbours_A": {"Cu": [2.35, 2.4, 2.42, 2.49, 2.58, 2.67, 2.7, 2.83]}, "next_atom_beyond_those_A": 3.11, "Voronoi_volume_A3": 15.0, "Bader_charge_e": 0.07}, "top_over_its_two_ends_eV": {"r²SCAN": [0.4, 0.42]}, "top_over_the_lowest_form_eV": {"r²SCAN": 0.64}}, {"hop": 3, "between_forms": ["G", "F"], "atoms_that_move_A": [["Ag", 2.28]], "Ag_at_the_top": {"height_A": 1.5, "neighbours_A": {"Cu": [2.43, 2.45, 2.49, 2.51, 2.51, 2.68, 2.74, 2.79, 2.95]}, "next_atom_beyond_those_A": 3.18, "Voronoi_volume_A3": 14.9, "Bader_charge_e": -0.09}, "top_over_its_two_ends_eV": {"r²SCAN": [0.35, 0.56]}, "top_over_the_lowest_form_eV": {"r²SCAN": 0.97}}, {"hop": 4, "between_forms": ["one that isn't listed", "one that isn't listed"], "atoms_that_move_A": [["Cu", 2.18]], "Cu_at_the_top": {"height_A": 0.06, "neighbours_A": {"Cu": [2.3, 2.31, 2.5, 2.54, 2.65, 2.83, 2.87]}, "next_atom_beyond_those_A": 2.93, "Voronoi_volume_A3": 14.7, "Bader_charge_e": 0.11}, "top_over_the_lowest_form_eV": {"r²SCAN": 1.06}}, {"hop": 5, "between_forms": ["G", "H"], "atoms_that_move_A": [["Cu", 2.33]], "Cu_at_the_top": {"height_A": 3.21, "neighbours_A": {"Cu": [2.35, 2.36, 2.39, 2.41, 2.5, 2.72, 2.72], "Ag": [2.77]}, "next_atom_beyond_those_A": 2.97, "Voronoi_volume_A3": 14.0, "Bader_charge_e": 0.06}, "top_over_its_two_ends_eV": {"r²SCAN": [0.51, 0.46]}, "top_over_the_lowest_form_eV": {"r²SCAN": 1.13}}], "lowest_route_along_[1-10]": {"hops_in_a_repeat": 6, "repeat_A": {"[1-10]": 2.53, "[55-2]": 0.0}, "highest_hop": 2, "migration_barrier_eV": {"r²SCAN": 0.64, "PBEsol": 0.7, "RPBE": 0.54}}, "lowest_route_along_[55-2]": {"hops_in_a_repeat": 44, "repeat_A": {"[1-10]": 0.0, "[55-2]": 13.14}, "highest_hop": 5, "migration_barrier_eV": {"r²SCAN": 1.13, "PBEsol": 1.13, "RPBE": 0.95}}}, {"defect": "Ag as an interstitial, or on a site beside an interstitial Cu atom", "searched": {"PET-MAD": {"starts": 190, "forms": 68, "paths": 655}, "r²SCAN": {"forms": 14, "paths": 10, "further_tops_looked_at": 32}}, "forms": [{"form": "A", "Ag": {"height_A": 1.1, "neighbours_A": {"Cu": [2.58, 2.59, 2.59, 2.65, 2.66, 2.67, 2.67, 2.71, 2.71, 2.71, 2.85, 2.85, 2.87]}, "next_atom_beyond_those_A": 3.52, "Voronoi_volume_A3": 13.5, "from_the_nearest_Cu_site_A": 0.17, "Bader_charge_e": -0.11}, "Cu_atom_farthest_off_a_site": {"height_A": 0.15, "neighbours_A": {"Cu": [2.23, 2.24, 2.26, 2.32, 2.34, 2.35, 2.38, 2.59, 2.66]}, "next_atom_beyond_those_A": 3.02, "Voronoi_volume_A3": 10.5, "from_the_nearest_Cu_site_A": 1.41}, "Ag_to_that_A": 6.23, "host_atoms_well_off_their_sites": 4, "over_the_lowest_form_eV": {"r²SCAN": 0.0}}, {"form": "B", "Ag": {"height_A": 1.05, "neighbours_A": {"Cu": [2.56, 2.56, 2.56, 2.6, 2.61, 2.63, 2.63, 2.63, 2.9, 2.92, 3.1, 3.1, 3.13]}, "next_atom_beyond_those_A": 3.53, "Voronoi_volume_A3": 14.3, "from_the_nearest_Cu_site_A": 0.16, "Bader_charge_e": -0.08}, "Cu_atom_farthest_off_a_site": {"height_A": 0.18, "neighbours_A": {"Cu": [2.22, 2.24, 2.28, 2.34, 2.37, 2.38, 2.43, 2.6, 2.69]}, "next_atom_beyond_those_A": 2.91, "Voronoi_volume_A3": 10.7, "from_the_nearest_Cu_site_A": 1.42}, "Ag_to_that_A": 3.84, "host_atoms_well_off_their_sites": 4, "over_the_lowest_form_eV": {"r²SCAN": 0.02}}, {"form": "C", "Ag": {"height_A": 1.32, "neighbours_A": {"Cu": [2.45, 2.52, 2.52, 2.54, 2.57, 2.62, 2.63, 2.69, 2.74, 2.79, 2.8, 2.84]}, "next_atom_beyond_those_A": 3.46, "Voronoi_volume_A3": 13.1, "from_the_nearest_Cu_site_A": 0.53, "Bader_charge_e": -0.14}, "Cu_atom_farthest_off_a_site": {"height_A": 0.11, "neighbours_A": {"Cu": [2.21, 2.23, 2.28, 2.29, 2.48, 2.57, 2.6, 2.73, 2.79], "Ag": [2.45]}, "next_atom_beyond_those_A": 3.34, "Voronoi_volume_A3": 11.2, "from_the_nearest_Cu_site_A": 1.3}, "Ag_to_that_A": 2.45, "host_atoms_well_off_their_sites": 3, "over_the_lowest_form_eV": {"r²SCAN": 0.41}}, {"form": "D", "Ag": {"height_A": 2.33, "neighbours_A": {"Cu": [2.48, 2.5, 2.53, 2.54, 2.56, 2.57, 2.58, 2.61, 2.65, 2.73, 2.73, 2.96]}, "next_atom_beyond_those_A": 3.17, "Voronoi_volume_A3": 12.5, "from_the_nearest_Cu_site_A": 0.54, "Bader_charge_e": -0.17}, "Cu_atom_farthest_off_a_site": {"height_A": 0.2, "neighbours_A": {"Cu": [2.21, 2.22, 2.29, 2.31, 2.33, 2.4, 2.45, 2.6, 2.61, 2.79]}, "next_atom_beyond_those_A": 3.41, "Voronoi_volume_A3": 10.5, "from_the_nearest_Cu_site_A": 1.39}, "Ag_to_that_A": 4.28, "host_atoms_well_off_their_sites": 3, "over_the_lowest_form_eV": {"r²SCAN": 0.47}}, {"form": "E", "Ag": {"height_A": 0.19, "neighbours_A": {"Cu": [2.32, 2.39, 2.41, 2.41, 2.5, 2.57, 2.64, 2.68, 2.69, 2.7]}, "next_atom_beyond_those_A": 3.22, "Voronoi_volume_A3": 12.4, "from_the_nearest_Cu_site_A": 1.22, "Bader_charge_e": -0.19}, "host_atoms_well_off_their_sites": 2, "over_the_lowest_form_eV": {"r²SCAN": 1.01}}], "main_hops": [{"hop": 1, "between_forms": ["E", "E"], "atoms_that_move_A": [["Ag", 2.53]], "Ag_at_the_top": {"height_A": 0.19, "neighbours_A": {"Cu": [2.32, 2.39, 2.41, 2.41, 2.5, 2.57, 2.64, 2.68, 2.69, 2.7]}, "next_atom_beyond_those_A": 3.22, "Voronoi_volume_A3": 12.4, "Bader_charge_e": -0.19}, "top": "Its higher end, as no barrier was found between the two.", "top_over_its_two_ends_eV": {"r²SCAN": [0.0, 0.0]}, "top_over_the_lowest_form_eV": {"r²SCAN": 1.01}}, {"hop": 2, "between_forms": ["one that isn't listed", "one that isn't listed"], "atoms_that_move_A": [["Cu", 2.55], ["Cu", 1.81], ["Ag", 1.61]], "Ag_at_the_top": {"height_A": 0.39, "neighbours_A": {"Cu": [2.41, 2.44, 2.48, 2.48, 2.51, 2.54, 2.56, 2.56, 2.68, 2.76, 3.02]}, "next_atom_beyond_those_A": 3.06, "Voronoi_volume_A3": 12.2, "Bader_charge_e": -0.19}, "top": "A saddle that converged only to 0.06 eV/Å.", "top_over_the_lowest_form_eV": {"r²SCAN": 1.42}}, {"hop": 3, "between_forms": ["D", "C"], "atoms_that_move_A": [["Ag", 2.58], ["Cu", 2.12], ["Cu", 2.11], ["Cu", 1.48], ["Cu", 0.88], ["Cu", 0.87]], "Ag_at_the_top": {"height_A": 2.02, "neighbours_A": {"Cu": [2.3, 2.37, 2.39, 2.44, 2.46, 2.56, 2.7, 2.75]}, "next_atom_beyond_those_A": 3.01, "Voronoi_volume_A3": 12.8, "Bader_charge_e": -0.18}, "top_over_its_two_ends_eV": {"r²SCAN": [1.04, 1.1]}, "top_over_the_lowest_form_eV": {"r²SCAN": 1.51}}], "lowest_route_along_[1-10]": {"hops_in_a_repeat": 1, "repeat_A": {"[1-10]": 2.53, "[55-2]": 0.0}, "highest_hop": 1, "migration_barrier_eV": {"r²SCAN": 1.01, "PBEsol": 1.02, "RPBE": 0.86}}, "lowest_route_along_[55-2]": {"hops_in_a_repeat": 16, "repeat_A": {"[1-10]": 0.0, "[55-2]": 13.14}, "highest_hop": 3, "migration_barrier_eV": {"r²SCAN": 1.51, "PBEsol": 1.53, "RPBE": 1.28}}}], "result": {"in the perfect crystal": {"carried_in_r²SCAN_by": "Ag in place of Cu, with one Cu vacancy", "activation_energy_eV": {"r²SCAN": 1.8, "PBEsol": 1.92, "RPBE": 1.56}}, "along [1-10]": {"carried_in_r²SCAN_by": "Ag in place of Cu, with one Cu vacancy", "activation_energy_eV": {"r²SCAN": 1.51, "PBEsol": 1.67, "RPBE": 1.3}}, "along [55-2]": {"carried_in_r²SCAN_by": "Ag in place of Cu, with one Cu vacancy", "activation_energy_eV": {"r²SCAN": 2.0, "PBEsol": 2.09, "RPBE": 1.71}}, "segregation_energy_eV_negative_if_bound": {"r²SCAN": -0.49, "PBEsol": -0.47, "RPBE": -0.4}, "easiest_top_over_the_lowest_state_in_the_perfect_crystal_eV": {"r²SCAN": 1.02, "PBEsol": 1.2, "RPBE": 0.9}, "easiest_direction_less_the_perfect_crystal_eV": {"r²SCAN": -0.29, "PBEsol": -0.25, "RPBE": -0.26}, "agreement": "The methods agree on the sign. In r²SCAN, PBEsol and RPBE the activation energy is lower along the boundary. They span 0.04 eV, or 14% of the largest.", "with_the_segregation_energy_counted": {"about": "That difference plus the segregation energy is the change in the activation energy of the flux of Ag, while it's dilute and in equilibrium with the perfect crystal. A strongly bound one soon fills its sites, and then gains less.", "easiest_direction_less_the_perfect_crystal_eV": {"r²SCAN": -0.78, "PBEsol": -0.72, "RPBE": -0.66}, "agreement": "The methods agree on the sign. In r²SCAN, PBEsol and RPBE that flux has a lower activation energy along the boundary. They span 0.12 eV, or 15% of the largest."}, "log10_rates": {"about": "The common logarithm of (kT/h) exp(−E/kT), per second, with that activation energy as E. The prefactor is assumed, and entropies and correlation are left out, so it may be off by a few powers of ten.", "at_100_C": {"easiest direction": {"r²SCAN": -7.5, "PBEsol": -9.7, "RPBE": -4.7, "spread": 5.0}, "perfect crystal": {"r²SCAN": -11.4, "PBEsol": -13.0, "RPBE": -8.2, "spread": 4.8}}, "at_400_C": {"easiest direction": {"r²SCAN": 1.8, "PBEsol": 0.6, "RPBE": 3.4, "spread": 2.8}, "perfect crystal": {"r²SCAN": -0.3, "PBEsol": -1.2, "RPBE": 1.5, "spread": 2.7}}}}, "structures": {"of": "Ag in place of Cu, with one Cu vacancy, at the boundary, relaxed in r²SCAN", "cell_A": [[7.5851, 0.0, 0.0], [0.0, 13.1378, 0.0], [0.0, 0.0, 24.9664]], "boundary_at_z_A": 12.48, "symbols": "Cu Cu Cu Cu Cu Cu Cu Cu Cu Cu Cu Cu Cu Cu Cu Cu Cu Cu Cu Cu Cu Cu Cu Cu Cu Cu Cu Cu Cu Cu Cu Cu Cu Cu Cu Cu Cu Cu Cu Cu Cu Cu Cu Cu Cu Cu Cu Cu Cu Cu Cu Cu Cu Cu Cu Cu Cu Cu Cu Cu Cu Cu Cu Cu Cu Cu Cu Cu Cu Cu Cu Cu Cu Cu Cu Cu Cu Cu Cu Cu Cu Cu Cu Cu Cu Cu Cu Cu Cu Cu Cu Cu Cu Cu Cu Cu Cu Cu Cu Cu Cu Cu Cu Cu Cu Cu Cu Cu Cu Cu Cu Cu Cu Cu Cu Cu Cu Cu Cu Cu Cu Cu Cu Cu Cu Cu Cu Cu Cu Cu Cu Cu Cu Cu Cu Cu Cu Cu Cu Cu Cu Cu Cu Cu Cu Cu Cu Cu Cu Cu Cu Cu Cu Cu Cu Cu Cu Cu Cu Cu Cu Cu Cu Cu Cu Cu Cu Cu Cu Cu Cu Cu Cu Cu Cu Cu Cu Cu Cu Cu Cu Cu Cu Cu Cu Cu Cu Cu Cu Cu Cu Cu Cu Cu Cu Cu Cu Cu Cu Cu Cu Cu Cu Cu Cu Cu Cu Cu Cu Cu Cu Cu Cu Cu Ag", "lowest_form_A": [[0.0, 7.56, 0.28], [1.26, 2.94, 0.72], [0.0, 10.71, 0.96], [1.26, 5.5, 1.0], [1.26, 12.79, 1.4], [1.26, 6.22, 23.57], [1.26, 12.07, 23.96], [0.0, 4.14, 24.01], [1.26, 9.51, 24.25], [0.0, 0.99, 24.68], [2.53, 7.56, 0.28], [3.79, 2.94, 0.72], [2.53, 10.71, 0.96], [3.79, 5.5, 1.0], [3.79, 12.79, 1.4], [3.79, 6.22, 23.57], [3.79, 12.07, 23.96], [2.53, 4.14, 24.01], [3.79, 9.51, 24.25], [2.53, 0.99, 24.68], [5.06, 7.56, 0.28], [6.32, 2.94, 0.72], [5.06, 10.71, 0.96], [6.32, 5.5, 1.0], [6.32, 12.79, 1.4], [6.32, 6.22, 23.57], [6.32, 12.07, 23.96], [5.06, 4.14, 24.01], [6.32, 9.51, 24.25], [5.06, 0.99, 24.68], [1.26, 8.71, 2.04], [0.0, 1.58, 2.29], [-0.0, 4.08, 2.63], [-0.0, 6.67, 3.02], [1.26, 10.95, 3.08], [1.27, 0.11, 3.81], [-0.0, 9.13, 4.19], [1.26, 2.52, 4.23], [1.26, 4.97, 4.6], [0.0, 11.59, 5.15], [1.26, 7.33, 5.26], [0.0, 0.87, 5.81], [1.26, 9.83, 6.27], [-0.0, 3.27, 6.22], [-0.01, 5.65, 6.67], [1.28, 12.32, 7.22], [-0.01, 8.06, 7.36], [1.27, 1.58, 7.84], [1.25, 4.0, 8.23], [-0.01, 10.5, 8.36], [1.25, 6.39, 8.68], [1.25, 8.67, 9.45], [0.0, 2.49, 9.84], [0.02, 4.91, 10.22], [1.26, 10.84, 10.58], [1.25, 6.82, 11.12], [1.27, 1.23, 11.57], [-0.02, 8.86, 11.62], [-0.0, 12.2, 12.24], [0.01, 5.43, 12.75], [1.25, 10.2, 13.18], [0.02, 2.63, 13.43], [1.25, 7.53, 13.54], [1.25, 0.48, 13.88], [1.25, 4.56, 14.66], [-0.02, 11.61, 14.73], [-0.01, 9.08, 15.09], [-0.02, 6.54, 15.58], [1.25, 2.25, 15.58], [1.25, 13.06, 16.28], [-0.02, 4.03, 16.74], [1.25, 10.65, 16.68], [1.25, 8.23, 17.1], [-0.01, 1.54, 17.65], [1.26, 5.86, 17.75], [-0.01, 12.27, 18.28], [1.26, 3.28, 18.78], [-0.01, 9.9, 18.71], [-0.0, 7.51, 19.16], [1.25, 0.78, 19.73], [-0.0, 5.08, 19.81], [1.26, 11.56, 20.36], [1.26, 9.13, 20.72], [-0.0, 2.57, 20.82], [1.27, 6.71, 21.15], [1.26, 4.41, 21.88], [-0.0, 0.12, 21.97], [-0.0, 10.66, 22.33], [0.0, 8.17, 22.68], [1.26, 2.16, 22.95], [3.79, 8.71, 2.04], [2.53, 1.58, 2.29], [2.53, 4.08, 2.63], [2.53, 6.67, 3.02], [3.79, 10.96, 3.08], [3.8, 0.11, 3.81], [2.53, 9.13, 4.19], [3.8, 2.52, 4.23], [3.79, 4.96, 4.61], [2.53, 11.59, 5.15], [3.79, 7.33, 5.26], [2.53, 0.86, 5.8], [3.79, 9.83, 6.28], [2.52, 3.26, 6.23], [2.52, 5.65, 6.67], [3.79, 12.31, 7.25], [2.52, 8.06, 7.36], [3.79, 1.54, 7.86], [3.77, 3.99, 8.24], [2.51, 10.53, 8.38], [3.76, 6.4, 8.68], [3.78, 8.68, 9.46], [2.58, 12.96, 9.52], [2.51, 2.43, 9.81], [2.46, 4.88, 10.22], [3.78, 10.9, 10.55], [3.76, 6.81, 11.12], [3.78, 1.09, 11.47], [2.52, 8.87, 11.62], [3.77, 3.56, 11.68], [2.5, 12.22, 12.2], [2.49, 5.41, 12.75], [3.77, 10.21, 13.18], [2.47, 2.63, 13.43], [3.77, 7.54, 13.53], [3.77, 0.47, 13.86], [3.77, 4.53, 14.63], [2.51, 11.61, 14.72], [2.52, 9.08, 15.09], [2.52, 6.54, 15.58], [3.76, 2.24, 15.58], [3.77, 13.06, 16.27], [2.52, 4.03, 16.75], [3.78, 10.65, 16.68], [3.78, 8.23, 17.1], [2.51, 1.55, 17.65], [3.79, 5.86, 17.75], [2.52, 12.27, 18.28], [3.79, 3.28, 18.78], [2.52, 9.9, 18.71], [2.53, 7.51, 19.16], [3.78, 0.78, 19.73], [2.53, 5.08, 19.81], [3.79, 11.56, 20.36], [3.79, 9.13, 20.72], [2.52, 2.57, 20.82], [3.8, 6.72, 21.15], [3.79, 4.41, 21.88], [2.52, 0.12, 21.97], [2.53, 10.66, 22.33], [2.53, 8.17, 22.68], [3.79, 2.16, 22.95], [6.32, 8.71, 2.04], [5.06, 1.58, 2.28], [5.06, 4.08, 2.63], [5.05, 6.67, 3.02], [6.32, 10.95, 3.08], [6.32, 0.11, 3.81], [5.05, 9.13, 4.19], [6.32, 2.52, 4.23], [6.31, 4.97, 4.61], [5.05, 11.59, 5.15], [6.31, 7.33, 5.26], [5.05, 0.86, 5.8], [6.31, 9.83, 6.27], [5.05, 3.26, 6.23], [5.04, 5.65, 6.68], [6.3, 12.31, 7.22], [5.04, 8.06, 7.36], [6.31, 1.57, 7.84], [6.32, 4.0, 8.24], [5.05, 10.53, 8.38], [6.31, 6.4, 8.68], [6.3, 8.67, 9.46], [5.0, 12.95, 9.51], [5.06, 2.42, 9.81], [5.03, 4.93, 10.16], [6.3, 10.85, 10.58], [6.31, 6.81, 11.12], [6.3, 1.14, 11.54], [5.04, 8.85, 11.62], [6.3, 3.59, 11.7], [5.05, 12.2, 12.21], [5.04, 5.47, 12.77], [6.3, 10.2, 13.18], [5.04, 2.58, 13.48], [6.31, 7.54, 13.54], [6.31, 0.47, 13.88], [6.31, 4.53, 14.63], [5.04, 11.62, 14.72], [5.04, 9.09, 15.09], [5.04, 6.53, 15.57], [6.31, 2.24, 15.58], [6.3, 13.06, 16.28], [5.04, 4.03, 16.73], [6.31, 10.65, 16.68], [6.31, 8.23, 17.1], [5.04, 1.55, 17.64], [6.31, 5.86, 17.75], [5.04, 12.27, 18.28], [6.31, 3.28, 18.78], [5.05, 9.9, 18.71], [5.05, 7.51, 19.16], [6.31, 0.78, 19.73], [5.06, 5.08, 19.81], [6.32, 11.56, 20.36], [6.32, 9.13, 20.72], [5.05, 2.57, 20.82], [6.32, 6.71, 21.15], [6.32, 4.41, 21.88], [5.05, 0.12, 21.97], [5.06, 10.66, 22.33], [5.06, 8.17, 22.68], [6.32, 2.16, 22.95], [0.0, 12.98, 9.55]], "top_of_the_easiest_route_A": [[0.0, 7.56, 0.28], [1.26, 2.94, 0.72], [0.0, 10.71, 0.96], [1.26, 5.5, 1.0], [1.26, 12.79, 1.4], [1.26, 6.22, 23.57], [1.26, 12.07, 23.96], [0.0, 4.14, 24.01], [1.26, 9.51, 24.25], [0.0, 0.99, 24.68], [2.53, 7.56, 0.28], [3.79, 2.94, 0.72], [2.53, 10.71, 0.96], [3.79, 5.5, 1.0], [3.79, 12.79, 1.4], [3.79, 6.22, 23.57], [3.79, 12.07, 23.96], [2.53, 4.14, 24.01], [3.79, 9.51, 24.25], [2.53, 0.99, 24.68], [5.06, 7.56, 0.28], [6.32, 2.94, 0.72], [5.06, 10.71, 0.96], [6.32, 5.5, 1.0], [6.32, 12.79, 1.4], [6.32, 6.22, 23.57], [6.32, 12.07, 23.96], [5.06, 4.14, 24.01], [6.32, 9.51, 24.25], [5.06, 0.99, 24.68], [1.26, 8.71, 2.04], [0.01, 1.59, 2.29], [-0.0, 4.08, 2.63], [-0.0, 6.68, 3.01], [1.28, 10.96, 3.08], [1.29, 0.12, 3.81], [0.0, 9.13, 4.18], [1.27, 2.53, 4.23], [1.25, 4.97, 4.6], [0.02, 11.59, 5.12], [1.26, 7.33, 5.26], [0.01, 0.88, 5.79], [1.27, 9.84, 6.26], [-0.03, 3.29, 6.22], [-0.02, 5.67, 6.67], [1.31, 12.33, 7.16], [-0.01, 8.07, 7.35], [1.27, 1.64, 7.79], [1.22, 4.04, 8.22], [0.02, 10.54, 8.36], [1.24, 6.43, 8.67], [1.26, 8.69, 9.44], [-0.04, 2.5, 9.85], [-0.04, 4.96, 10.18], [1.3, 10.82, 10.61], [1.24, 6.86, 11.12], [1.31, 1.23, 11.66], [-0.03, 8.89, 11.6], [1.22, 3.66, 11.77], [-0.02, 12.22, 12.25], [-0.04, 5.55, 12.8], [1.23, 10.19, 13.21], [-0.04, 2.55, 13.52], [1.24, 7.6, 13.54], [1.23, 0.45, 13.95], [1.23, 4.54, 14.63], [-0.04, 11.6, 14.76], [-0.03, 9.09, 15.12], [-0.02, 6.54, 15.56], [1.22, 2.23, 15.64], [1.23, 13.04, 16.32], [-0.03, 4.04, 16.74], [1.24, 10.64, 16.71], [1.25, 8.22, 17.1], [-0.03, 1.53, 17.69], [1.25, 5.86, 17.74], [-0.03, 12.26, 18.31], [1.25, 3.29, 18.77], [-0.02, 9.89, 18.72], [-0.01, 7.5, 19.16], [1.25, 0.77, 19.75], [-0.01, 5.08, 19.8], [1.25, 11.56, 20.37], [1.26, 9.13, 20.73], [-0.01, 2.57, 20.82], [1.26, 6.71, 21.15], [1.26, 4.41, 21.88], [-0.01, 0.11, 21.98], [-0.0, 10.66, 22.33], [0.0, 8.16, 22.68], [1.26, 2.15, 22.94], [3.79, 8.71, 2.04], [2.54, 1.59, 2.28], [2.53, 4.09, 2.63], [2.52, 6.68, 3.01], [3.8, 10.96, 3.08], [3.82, 0.12, 3.81], [2.53, 9.13, 4.18], [3.8, 2.53, 4.23], [3.78, 4.97, 4.6], [2.55, 11.6, 5.14], [3.78, 7.33, 5.25], [2.56, 0.88, 5.81], [3.8, 9.84, 6.27], [2.52, 3.28, 6.23], [2.51, 5.66, 6.67], [3.83, 12.31, 7.23], [2.52, 8.07, 7.34], [3.78, 1.51, 7.92], [3.76, 3.98, 8.24], [2.52, 10.55, 8.35], [3.77, 6.42, 8.67], [3.78, 8.72, 9.44], [3.32, 13.51, 10.46], [2.44, 2.51, 9.82], [2.5, 4.96, 10.19], [3.79, 10.97, 10.49], [3.77, 6.86, 11.1], [2.52, 8.9, 11.6], [3.74, 3.51, 11.72], [2.47, 12.16, 12.28], [2.51, 5.53, 12.79], [3.77, 10.21, 13.19], [2.48, 2.61, 13.56], [3.77, 7.61, 13.52], [3.75, 0.49, 13.8], [3.76, 4.53, 14.64], [2.49, 11.6, 14.76], [2.51, 9.09, 15.12], [2.51, 6.54, 15.55], [3.76, 2.22, 15.61], [3.76, 13.06, 16.27], [2.51, 4.03, 16.73], [3.77, 10.66, 16.7], [3.78, 8.23, 17.1], [2.51, 1.53, 17.68], [3.78, 5.86, 17.75], [2.51, 12.27, 18.3], [3.78, 3.29, 18.77], [2.51, 9.89, 18.72], [2.52, 7.51, 19.16], [3.77, 0.78, 19.75], [2.52, 5.08, 19.8], [3.78, 11.56, 20.37], [3.79, 9.13, 20.73], [2.52, 2.57, 20.82], [3.79, 6.71, 21.15], [3.79, 4.42, 21.88], [2.52, 0.11, 21.98], [2.52, 10.66, 22.34], [2.53, 8.16, 22.68], [3.79, 2.16, 22.94], [6.32, 8.71, 2.04], [5.07, 1.59, 2.28], [5.05, 4.08, 2.63], [5.05, 6.68, 3.01], [6.33, 10.96, 3.07], [6.34, 0.12, 3.81], [5.06, 9.13, 4.18], [6.32, 2.53, 4.23], [6.31, 4.97, 4.6], [5.07, 11.59, 5.14], [6.31, 7.33, 5.25], [5.07, 0.87, 5.82], [6.33, 9.84, 6.26], [5.04, 3.26, 6.23], [5.04, 5.65, 6.67], [6.37, 12.32, 7.18], [5.05, 8.07, 7.34], [6.32, 1.57, 7.86], [6.28, 4.0, 8.24], [5.07, 10.53, 8.35], [6.29, 6.41, 8.67], [6.32, 8.7, 9.44], [5.31, 12.9, 9.37], [4.98, 2.37, 9.86], [5.01, 4.92, 10.19], [6.34, 10.91, 10.55], [6.28, 6.85, 11.11], [6.28, 1.12, 11.52], [5.03, 8.93, 11.58], [6.27, 3.6, 11.74], [5.0, 12.24, 12.16], [5.02, 5.5, 12.78], [6.29, 10.23, 13.18], [5.03, 2.59, 13.54], [6.28, 7.61, 13.52], [6.27, 0.45, 13.89], [6.29, 4.53, 14.63], [5.01, 11.63, 14.72], [5.03, 9.11, 15.11], [5.04, 6.54, 15.55], [6.29, 2.22, 15.63], [6.29, 13.05, 16.3], [5.03, 4.03, 16.74], [6.29, 10.65, 16.7], [6.3, 8.23, 17.1], [5.03, 1.53, 17.68], [6.3, 5.86, 17.74], [5.03, 12.27, 18.29], [6.3, 3.29, 18.77], [5.04, 9.89, 18.73], [5.05, 7.51, 19.16], [6.3, 0.77, 19.75], [5.05, 5.08, 19.81], [6.3, 11.56, 20.37], [6.32, 9.13, 20.73], [5.05, 2.57, 20.82], [6.32, 6.71, 21.15], [6.32, 4.41, 21.88], [5.05, 0.11, 21.98], [5.05, 10.66, 22.33], [5.06, 8.16, 22.68], [6.32, 2.16, 22.94], [0.39, 13.02, 9.56]]}, "notes_on_the_results": {"doubts": ["For Ag as an interstitial, or on a site beside an interstitial Cu atom, at the boundary: in this narrow cell it can travel through its periodic image, by a closed row of displaced atoms or by leaving a part of itself behind, which is no lone defect's route. Such forms, and the hops whose proposed paths do so, were set aside. ", "For Ag as an interstitial, or on a site beside an interstitial Cu atom, at the boundary: its highest hop along [55-2] moves 6 atoms at once, by 10.0 Å in all, in a cell only 7.6 Å wide, so its barrier may depend on that width."]}, "run_times": ["search for forms and paths on the learned potential PET-MAD, 34 runs (107 to 217 atoms): 2 to 5,897 s each on 8 vCPUs (AMD EPYC, AMD EPYC 9755, Intel Xeon).", "search for forms and paths on the learned potential PET-MAD, 4 runs (215 to 217 atoms): 133 to 10,476 s each on 16 vCPUs (AMD EPYC, AMD EPYC 9755).", "force constants on the learned potential PET-MAD, from which DFT's optimiser starts, 35 runs (215 to 217 atoms): 73 to 405 s each on 8 vCPUs (AMD EPYC, AMD EPYC 9755, Intel Xeon).", "r²SCAN relaxations of forms, paths and saddles in the DFT code, 43 runs (215 to 217 atoms): 10 to 321 s each on one H100.", "r²SCAN single point, with a search for lower electronic states, in the DFT code, 21 runs (215 to 217 atoms): 59 to 70 s each on one H100.", "PBEsol stresses of the perfect crystal, for its lattice, in the DFT code (1 atoms): 4 s on 16 vCPUs (AMD EPYC).", "PBEsol single point, with a search for lower electronic states, in the DFT code, 9 runs (215 to 217 atoms): 27 to 41 s each on one H100.", "RPBE stresses of the perfect crystal, for its lattice, in the DFT code (1 atoms): 5 s on 16 vCPUs (AMD EPYC).", "RPBE single point, with a search for lower electronic states, in the DFT code, 9 runs (215 to 217 atoms): 29 to 32 s each on one H100.", "r²SCAN single point, with a search for lower electronic states, in the DFT code, 6 runs (107 to 216 atoms): 30 to 52 s each on one H200.", "PBEsol single point, with a search for lower electronic states, in the DFT code (216 atoms): 29 s on one H200.", "RPBE single point, with a search for lower electronic states, in the DFT code (216 atoms): 28 s on one H200.", "r²SCAN relaxations of forms, paths and saddles in the DFT code, 5 runs (107 to 108 atoms): 112 to 217 s each on 8 vCPUs (AMD EPYC).", "PBEsol single point, with a search for lower electronic states, in the DFT code, 4 runs (107 to 108 atoms): 311 to 349 s each on 8 vCPUs (AMD EPYC).", "RPBE single point, with a search for lower electronic states, in the DFT code, 4 runs (107 to 108 atoms): 305 to 349 s each on 8 vCPUs (AMD EPYC).", "r²SCAN single point, with a search for lower electronic states, in the DFT code (108 atoms): 371 s on 16 vCPUs (AMD EPYC)."]}